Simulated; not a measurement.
{"formula": "Pt3In", "space_group": "Pm-3m", "property": "phonon-limited electrical resistivity", "method": {"name": "Harmonic phonons and their coupling to the electrons by linear response in PBEsol, with spin–orbit coupling, and then the Boltzmann equation, whose result our own script scales to the converged plasma energy", "program": "dft", "known_error": "In our tests on 16 heavy metals it gave 0.6 to 1.3 times the measured resistivities, and typically 0.85 times."}, "notes": ["The mesh of phonons stands for a supercell 12 Å wide. The electrons' smearing of 0.4 eV, with which the phonons were calculated, can hide a weak charge-density wave. For the sums over the Fermi surface, the phonons and their coupling were interpolated onto a much denser mesh.", "The wire is a square one along an edge of the cubic cell, whose walls scatter every electron diffusely. Wires in other directions may differ: in our two tests on cubic metals, they gave up to 7% more in NiAl, and about twice as much in ReO₃.", "In our tests on 19 superconductors, which were without spin–orbit coupling, λ in PBEsol missed the value inferred from experiment by a factor of 1.4 on average.", "It's in PBEsol since we don't run r²SCAN's linear response with spin–orbit coupling."], "caution": "Some of these results are doubtful; see the notes after them.", "structure": {"cell": {"a": 4.014}, "sites": [["Pt", "3c", 0, 0.5, 0.5], ["In", "1a", 0, 0, 0]], "relaxed_in": "r²SCAN", "starting_structure": "a measured one from the Crystallography Open Database"}, "values": {"resistivity_300K_microohm_cm": 30, "resistivity_rise_300K_percent_per_K": 0.35, "resistivity_77K_microohm_cm": 6.2, "resistivity_of_8nm_wire_along_best_of_three_axes_300K_microohm_cm": 44, "current_weighted_mean_free_path_300K_nm": 4.3, "drude_lifetime_300K_fs": 11, "electronic_thermal_conductivity_by_wiedemann_franz_300K_W_per_m_K": 24, "plasma_energy_eV": 3.9, "root_mean_square_fermi_speed_1e6_m_per_s": 0.35, "states_of_both_spins_at_fermi_level_per_eV_per_atom": 0.73, "electron_phonon_coupling_lambda": 0.37, "transport_electron_phonon_coupling": 0.38, "phonon_energy_below_which_half_of_the_transport_coupling_lies_meV": 11, "phonon_energy_below_which_half_of_the_resistivity_at_77K_lies_meV": 11}, "ground_state": {"method": "r²SCAN", "program": "dft", "energy_above_hull_meV_per_atom": 0, "magnetic_order": "none"}, "notes_on_the_results": {"notes": ["The values aren't for the structure given, but for the one to which it relaxes again in PBEsol without spin–orbit coupling, where its volume is 1.6% smaller.", "In μΩ cm, the resistivity is 1207 times the transport coupling, λ_tr, over the square of the plasma energy in eV, times 0.98 for how fully 300 K excites the phonons, and times 0.99 for the rest: the current favours the states that scatter least, and the bands change within kT of the Fermi level. The rise with temperature and the value at 77 K are by Ziman's formula, which at 77 K lay 10 to 80% above the full Boltzmann equation in our tests.", "The mean free path isn't scaled to the converged plasma energy, and its convergence with the mesh for the Fermi surface wasn't checked. With an eighth of the points on the mesh for the Fermi surface, the resistivity comes out within 1%, and the wire's differs by 1%. The full mesh's density of states is within 3% of the converged one. The phonons' own mesh wasn't refined. The phonons were calculated directly at none of the wavevectors that would double the primitive cell, so an instability there could be missed.", "The remaining notes are on the crystal's structure and ground state.", "Learned potentials relaxed some other structures of this formula and put them higher, and DFT didn't calculate them, so one may still be lower."]}, "run_times": {"this_property": ["PBEsol single point (4 atoms, 128 k-points): 5 s on 4 vCPUs (AMD EPYC).", "PBEsol relaxation, 2 runs (4 atoms): 7 s (9×9×9 k-mesh, 5 steps) and 11 s (3,456 k-points, 4 steps) on 4 vCPUs (AMD EPYC).", "PBEsol+SOC DFPT electron–phonon coupling with its ground state, Boltzmann resistivity and Eliashberg equations (4 atoms, 9×9×9 k-mesh, 3×3×3 q-mesh, 24×24×24 fine k- and q-mesh): 10 min on 60 vCPUs (Intel Xeon).", "Together these used 10 vCPU-hours."]}}